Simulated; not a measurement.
{"formula": "Pd5Sb2Te2", "space_group": "C2/m", "property": "optical response and colour of a metal", "method": {"name": "r²SCAN", "program": "dft", "known_error": "In our tests on 21 metals, its reflectance near 633 nm missed the measured one by 4 percentage points in the median, but by 19 to 28 in copper, TiN and AuAl₂, and in an earlier test by 38 in VN."}, "notes": ["The spectrum is that of independent particles, without local fields or spin–orbit coupling. The free electrons' damping isn't calculated, but taken as 0.1 eV. The transitions between bands are smeared by 0.1 eV, and their lifetimes, which would smooth peaks and dips, are left out.", "A reflectance is a flat surface's at normal incidence, and the colour is that of its mirror reflection in daylight. They and ε are means over polarisations. The film is free-standing and has that mean ε, and the sunlight is AM1.5G. The sphere is far smaller than the wavelength, and a value for a range is a mean over photon energy.", "The lowest plasmon is taken as the first energy at which ε₁ rises through zero with an ε₂ under 2, or under 5 if that zero is sharp. The strongest peak of energy loss can lie far higher. Over 8 eV ε₁ often grazes zero, so the plasmon can be many eV wide, and another zero could have counted. Its energy hasn't been tested against measurement."], "values": {"unscreened_plasma_energy_of_free_electrons_eV": 3.53, "least_unscreened_plasma_energy_over_polarisations_eV": 2.92, "polarisation_of_plasmon_and_onset": "in the direction in which the crystal conducts best", "lowest_plasmon_eV": 15.14, "interband_onset_eV": null, "reflectance_percent": {"450 nm": 57, "550 nm": 61, "633 nm": 65, "650 nm": 66}, "permittivity_at_633_nm": {"ε1": -11, "ε2": 17}, "interband_ε2": {"0.5 eV": 85, "0.75 eV": 72, "1 eV": 49, "1.25 eV": 35, "1.5 eV": 28, "2 eV": 16, "3 eV": 7.8, "5 eV": 5.4}, "plasmonic_quality_−ε1/ε2_at_633_nm": 0.64, "colour_CIELAB": {"L*": 83, "a*": 1, "b*": 5, "C*": 5}, "sunlight_absorbed_by_an_opaque_piece_percent": 35, "daylight_through_a_10_nm_film_percent": 29, "width_of_hyperbolic_range_eV": 0.0, "absorption_of_a_small_sphere_in_water_um2_per_um3": {"400 to 700 nm": 22, "700 to 1350 nm": 4.3}, "mean_interband_ε2_from_800_to_2500_nm": 52}, "structure": {"cell": {"a": 12.97, "b": 4.081, "c": 8.76, "beta": 123.24}, "sites": [["Pd", "2a", 0, 0, 0], ["Pd", "4i", 0.1001, 0, 0.7839], ["Pd", "4i", 0.4095, 0, 0.7162], ["Sb", "4i", 0.351, 0, 0.9773], ["Te", "4i", 0.1382, 0, 0.512]], "relaxed_in": "r²SCAN", "starting_structure": "a calculated one from the Alexandria database"}, "ground_state": {"method": "r²SCAN", "program": "dft", "energy_above_hull_meV_per_atom": 90, "magnetic_order": "none"}, "notes_on_the_results": {"notes": ["The free electrons' plasma energy is 3.53 eV (4.0 along b, 3.6 at 53° from c and 2.9 at 20° from a). The plasmon is given for light polarised in the direction in which the crystal conducts best. That polarisation's ε₁ first rises through zero at 3.53 eV, but with an ε₂ of 5.6 that is too damped to count as a plasmon. The lowest zero that is sharp, or has little loss, is the plasmon at 15.14 eV.", "For light polarised in the direction in which the crystal conducts best, the ε₂ of the transitions between bands is already over 1 at 0.3 eV, the lowest energy that is looked at, so no onset is given. A clear window, in which it stays under 1 just above the plasmon, is looked for only where the plasmon lies under 5 eV.", "At 633 nm, by axis, ε is −17 + 16i nearly perpendicular to the bc plane, −8.5 + 20i at 9° from c and −6.1 + 14i along b. Depending on the polarisation, the reflectance runs from 58 to 75%, a contrast of 17 points.", "The absorption of a small sphere of it in water has no strong, clear peak between 0.5 and 5 eV, but rises to 71 μm² per μm³ by 5 eV. The sphere's plasmon needs ε₁ near −3.5 and a small ε₂.", "From 3.54 eV to 6.27 eV, ε₁ is negative for one polarisation and positive for another, and that is the widest of several such stretches. But to count as hyperbolic it has to be larger in size than ε₂ in both, and no such range is 0.05 eV wide. Within that stretch it comes nearest at 5.12 eV, where ε is −1.8 + 5.1i nearly perpendicular to the bc plane and 1.8 + 5.2i along b."]}, "run_times": {"this_property": ["r²SCAN single point with independent-particle optics (9 atoms, 300 k-points, 158 bands, k·p interpolation between the k-points): 5.2 min on 4 vCPUs (Intel Xeon)."]}}